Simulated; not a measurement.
{"formula": "Ti4Co2Pt3", "space_group": "P-3m1", "property": "optical response and colour of a metal", "method": {"name": "r²SCAN", "program": "dft", "known_error": "In our tests on 21 metals, its reflectance near 633 nm missed the measured one by 4 percentage points in the median, but by 19 to 28 in copper, TiN and AuAl₂, and in an earlier test by 38 in VN."}, "notes": ["The spectrum is that of independent particles, without local fields or spin–orbit coupling. The free electrons' damping isn't calculated, but taken as 0.1 eV. The transitions between bands are smeared by 0.1 eV, and their lifetimes, which would smooth peaks and dips, are left out.", "A reflectance is a flat surface's at normal incidence, and the colour is that of its mirror reflection in daylight. They and ε are means over polarisations. The film is free-standing and has that mean ε, and the sunlight is AM1.5G. The sphere is far smaller than the wavelength, and a value for a range is a mean over photon energy. The dip is the lowest clear local minimum from 390 to 750 nm, and its place is only rough.", "These are the figures of the magnetic order that is given, and can change much with that order. The plasma energy and colour can be far off if the moments are false.", "The lowest plasmon is taken as the first energy at which ε₁ rises through zero with an ε₂ under 2, or under 5 if that zero is sharp. The strongest peak of energy loss can lie far higher. Over 8 eV ε₁ often grazes zero, so the plasmon can be many eV wide, and another zero could have counted. Its energy hasn't been tested against measurement.", "The remaining notes are on the crystal's structure and ground state.", "r²SCAN puts the magnetic metals Cr, Fe and Co too low in energy beside many of their compounds, so one that has been made can seem unstable, most of all where that element is among its competing phases.", "r²SCAN can give a metal moments that are too large, or that the real one lacks, and can choose the wrong order."], "caution": "The crystal's structure or ground state is in some doubt; see the notes after the results.", "structure": {"cell": {"a": 4.358, "c": 8.125}, "sites": [["Ti", "2c", 0, 0, 0.3373], ["Ti", "2d", "1/3", "2/3", 0.1101], ["Co", "2d", "1/3", "2/3", 0.7842], ["Pt", "1a", 0, 0, 0], ["Pt", "2d", "1/3", "2/3", 0.4147]], "relaxed_in": "r²SCAN", "starting_structure": "a calculated one from the Alexandria database"}, "values": {"unscreened_plasma_energy_of_free_electrons_eV": 2.15, "least_unscreened_plasma_energy_over_polarisations_eV": 1.89, "polarisation_of_plasmon_and_onset": "along c", "lowest_plasmon_eV": 12.95, "interband_onset_eV": null, "reflectance_percent": {"450 nm": 54, "550 nm": 52, "633 nm": 52, "650 nm": 51}, "permittivity_at_633_nm": {"ε1": 11, "ε2": 23}, "dip_in_reflectance": {"wavelength_nm": 510, "reflectance_percent": 50}, "interband_ε2": {"0.5 eV": 59, "0.75 eV": 36, "1 eV": 29, "1.25 eV": 26, "1.5 eV": 24, "2 eV": 23, "3 eV": 22, "5 eV": 11}, "colour_CIELAB": {"L*": 77, "a*": 1, "b*": -2, "C*": 2}, "sunlight_absorbed_by_an_opaque_piece_percent": 46, "daylight_through_a_10_nm_film_percent": 19, "width_of_hyperbolic_range_eV": 0.0, "absorption_of_a_small_sphere_in_water_um2_per_um3": {"400 to 700 nm": 9.5, "700 to 1350 nm": 4.2}, "mean_interband_ε2_from_800_to_2500_nm": 32}, "ground_state": {"method": "r²SCAN", "program": "dft", "energy_above_hull_meV_per_atom": 75, "magnetic_order": "ferromagnetic"}, "notes_on_the_results": {"notes": ["The free electrons' plasma energy is 2.15 eV (1.9 across c and 2.6 along c). The plasmon is given for light polarised along c, where the crystal conducts best. That polarisation's ε₁ first rises through zero at 0.67 eV, but with an ε₂ of 45 that is too damped to count as a plasmon. The lowest zero that is sharp, or has little loss, is the plasmon at 12.95 eV.", "For light polarised along c, the ε₂ of the transitions between bands is already over 1 at 0.3 eV, the lowest energy that is looked at, so no onset is given. A clear window, in which it stays under 1 just above the plasmon, is looked for only where the plasmon lies under 5 eV.", "The absorption of a small sphere of it in water has no strong, clear peak between 0.5 and 5 eV, but rises to 49 μm² per μm³ by 5 eV. The sphere's plasmon needs ε₁ near −3.5 and a small ε₂.", "From 0.3 eV, the lowest energy that is looked at, to 0.66 eV, ε₁ is negative for one polarisation and positive for another, and that is the widest of several such stretches. But to count as hyperbolic it has to be larger in size than ε₂ in both, and no such range is 0.05 eV wide. Within that stretch it comes nearest at 0.39 eV, where ε is 12 + 73i across c and −18 + 86i along c.", "The remaining notes are on the crystal's structure and ground state.", "The crystal's relaxation moved far from the starting structure.", "The crystal's relaxation began in space group C2/m with 9 atoms in the primitive cell, and ended within 0.03 Å of the higher symmetry of space group P-3m1."]}, "run_times": {"this_property": ["r²SCAN single point with independent-particle optics (9 atoms, 720 k-points, 180-point k-mesh for the optics, 158 bands, k·p interpolation between the k-points, spin-polarised): 1.9 min on 16 vCPUs (AMD EPYC)."]}}